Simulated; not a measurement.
{"material": "amorphous SiO₂/largely crystalline HfO₂ with an oxide layer of 50% Li and 50% Ti", "family": "dipole layers between amorphous silica and largely crystalline hafnia", "design": {"dopant": "Li", "codopant": "Ti", "share": 50}, "added_cations_1e14_per_cm2": {"Li": 3.63, "Ti": 3.63}, "method": "Learned potentials made this structure. NEP89 quenched the two films, and PET-MAD relaxed them, and then, with every mass set to 25 u, melted the middle of the stack at 5000 K, held it at 3200 K for 4.5 ps, cooled it to 1400 K in 9 ps and then to 100 K, and relaxed it. r²SCAN at 500 eV (PAW, Γ point, dipole correction) then relaxed it for up to 12 steps, towards 0.12 eV/Å. Atoms tagged 0 stayed where the potentials put them, and those tagged 2 moved as one body. The undoped stacks' and crystalline oxides' values were calculated beforehand in the DFT code, with the same PAW files. A threshold shift is the vacuum step of a blank, which is the same stack with a layer of HfO₂, less this stack's.", "check_against_measurements": "This method missed its check: for six elements, differences between mean shifts were 0.32 V off, where 0.25 was allowed and predicting no change gives 0.44. That supports a large change's direction, and not its size. The other quantities are unchecked. No measured shift was compared for Li. Measured with Ti alone, in other stacks: about +0.25 V for 1 nm of its oxide (Maeng et al., Applied Physics Letters 96, 082905, 2010).", "limits": "There is no silicon channel, gate metal or fixed charge, and the layer was put at the interface by hand. The potentials have no explicit long-range electrostatics. PET-MAD's energies favour large dipoles more than r²SCAN's do, so it probably exaggerates differences between layers. The slab's free faces can set its gap. The melt's height is fixed by an assumed volume for each oxide, which the added thickness mostly repeats.", "note": "This is one small glass. Its step scatters from glass to glass by 0.6 to 1.2 V, depending on the layer, so only the mean of many is a prediction. A state's shares are as the DFT code divides it among the atoms, and another division would give other shares.", "zero_of_the_shifts": "The blank only adds HfO₂ to HfO₂, which should shift nothing, yet its vacuum step lies 0.26 ± 0.05 V from that of the stack with no layer, for an unknown cause. So the zero of these shifts is unsure by about that much, and those from the blank were mostly more negative than the measured ones.", "threshold_shift_of_all_cells_V": {"mean": -0.652, "standard_error": 0.075, "cells": 128, "mean_from_the_stack_with_no_layer": -0.387}, "r2SCAN": {"vacuum_step_hafnia_less_silica_eV": -1.121, "slab_gap_eV": 2.76, "highest_filled_state_shares": {"O": 0.92, "Si": 0.05, "Hf": 0.0, "Ti": 0.0, "Li": 0.03}, "lowest_empty_state_shares": {"O": 0.2, "Si": 0.0, "Hf": 0.03, "Ti": 0.77, "Li": 0.0}, "threshold_shift_V": -0.774, "largest_force_left_eV_per_angstrom": 0.054, "dopants": {"Li": {"effective_coordination_number": 3.09, "oxygen_bond_angstrom": 1.938, "share_of_its_oxygens_on_Si": 0.57, "share_of_its_oxygens_on_Hf": 0.5}, "Ti": {"effective_coordination_number": 4.67, "oxygen_bond_angstrom": 1.894, "share_of_its_oxygens_on_Si": 0.47, "share_of_its_oxygens_on_Hf": 0.47}}, "Si_O_Si_bridges": 42, "oxygens_on_one_Si": 12, "O_O_bonds": 0}, "structure_from_the_learned_potentials": {"cell_angstrom": [10.5, 10.5, 28.0], "elements": "O O O O Si Si O Si Si Si Si O O Si O O O O Si O O O Si O O O Si Si O Si Si Si Si O O O O Si O O O Si O Si O O O O Si O O O O O O Si Si O Si O O O O O Si O O O O Si O O Hf O O O O O O O O O O O O O O Hf O Hf O Hf O O Hf O O O O O Hf Hf O Hf O O O O O Hf O Hf Hf Hf O Hf O Hf O Hf O O O O O O Hf Hf Hf O Hf O O O Hf Hf Hf O O O O Hf Hf O O O O O Ti Li O O Li Ti Li O Li Ti O Ti O O", "tags": "111001101011111101001001001001000101011101111011100000110100111010100101112111121122211222112212121121212222222112221212121211122212112121121112111111111111111111", "positions_angstrom": [[1.46, 3.56, 10.944], [8.378, 0.692, 17.235], [9.222, 3.705, 11.71], [1.158, 9.436, 7.169], [10.282, 9.322, 7.975], [7.76, 7.473, 11.597], [4.209, 1.406, 12.604], [3.871, 9.848, 6.483], [1.116, 3.356, 12.536], [7.702, 5.45, 6.435], [2.977, 0.826, 8.923], [4.297, 6.916, 10.844], [10.35, 4.196, 9.127], [10.483, 0.429, 13.296], [4.063, 9.242, 12.142], [0.301, 1.969, 12.882], [6.388, 6.367, 6.235], [0.654, 10.0, 12.129], [8.786, 3.986, 8.828], [4.925, 8.612, 6.313], [1.959, 2.217, 8.686], [4.45, 1.598, 8.805], [5.206, 7.167, 6.996], [0.466, 0.13, 14.808], [5.641, 7.363, 8.561], [8.546, 9.056, 5.395], [3.319, 7.87, 11.684], [4.771, 2.083, 7.291], [7.656, 3.997, 5.7], [1.413, 3.696, 9.33], [1.164, 9.407, 5.557], [3.706, 4.853, 7.891], [9.131, 0.048, 5.798], [4.92, 4.999, 9.059], [3.899, 6.18, 6.956], [7.636, 3.463, 9.91], [9.299, 10.493, 7.428], [8.013, 2.701, 11.323], [8.162, 8.968, 11.007], [7.104, 5.333, 13.393], [9.624, 7.906, 7.515], [1.248, 9.628, 10.685], [2.694, 7.041, 12.918], [7.936, 10.359, 11.825], [4.459, 3.744, 11.405], [0.422, 7.996, 5.149], [2.348, 0.273, 10.277], [6.861, 6.515, 10.61], [5.437, 6.407, 9.837], [3.931, 3.467, 7.06], [6.352, 2.299, 7.159], [4.395, 0.877, 6.248], [0.125, 0.099, 5.092], [2.744, 9.601, 5.298], [6.401, 0.015, 12.281], [4.051, 3.04, 12.725], [9.46, 7.758, 5.879], [2.056, 8.244, 10.739], [7.792, 2.586, 6.506], [8.871, 6.288, 5.659], [9.06, 6.613, 12.043], [8.856, 0.064, 13.19], [6.937, 7.936, 12.917], [8.246, 1.367, 5.516], [4.869, 10.469, 12.839], [8.867, 2.793, 7.717], [2.531, 3.229, 13.279], [2.251, 5.004, 8.59], [7.91, 5.144, 8.04], [2.126, 7.281, 14.41], [3.472, 9.816, 8.071], [0.103, 9.51, 9.541], [1.345, 9.463, 16.186], [1.106, 7.693, 17.286], [1.521, 9.374, 22.906], [8.072, 6.358, 15.555], [0.349, 9.87, 18.008], [8.257, 2.305, 19.26], [6.099, 4.654, 16.12], [6.764, 5.876, 22.908], [0.425, 4.632, 13.323], [8.553, 5.95, 19.195], [1.836, 7.624, 21.089], [9.579, 9.379, 22.856], [9.575, 5.883, 22.863], [8.725, 3.809, 14.463], [3.167, 2.317, 19.237], [5.616, 0.626, 22.477], [4.366, 4.133, 20.896], [8.208, 5.88, 21.386], [3.503, 9.274, 19.31], [4.674, 8.997, 15.938], [4.366, 0.626, 20.89], [7.092, 4.128, 21.093], [4.656, 7.348, 18.888], [7.091, 0.628, 21.092], [5.492, 2.333, 18.213], [4.322, 5.886, 22.854], [8.896, 7.759, 17.296], [2.552, 5.964, 15.291], [5.62, 4.128, 22.48], [4.029, 0.542, 18.553], [7.09, 7.628, 21.095], [4.376, 3.947, 18.765], [1.839, 0.626, 21.088], [9.618, 0.628, 20.902], [9.578, 2.378, 22.857], [6.765, 9.378, 22.908], [1.836, 4.13, 21.083], [2.954, 9.376, 21.372], [4.323, 9.379, 22.845], [9.748, 0.858, 18.837], [7.515, 9.312, 17.438], [0.373, 0.626, 22.483], [9.617, 4.13, 20.903], [5.616, 7.627, 22.481], [8.358, 4.108, 17.395], [0.374, 4.127, 22.484], [5.046, 6.823, 14.952], [0.371, 7.625, 22.487], [3.542, 4.42, 16.981], [1.52, 5.873, 22.907], [8.574, 9.402, 19.286], [1.521, 2.38, 22.9], [6.778, 8.78, 15.62], [5.744, 5.457, 18.671], [7.27, 2.419, 17.343], [2.956, 5.878, 21.375], [8.206, 9.378, 21.384], [4.323, 2.378, 22.844], [7.409, 5.967, 17.494], [6.765, 2.377, 22.904], [6.868, 2.056, 15.399], [5.01, 10.252, 14.422], [8.208, 2.377, 21.383], [10.148, 7.806, 18.808], [2.955, 2.379, 21.37], [6.462, 7.75, 18.179], [0.331, 2.46, 18.653], [9.618, 7.625, 20.902], [3.22, 5.803, 19.21], [2.002, 5.906, 17.416], [9.978, 4.27, 18.692], [4.365, 7.626, 20.893], [6.97, 2.715, 12.549], [3.806, 7.491, 17.17], [0.634, 7.788, 14.735], [0.487, 4.711, 16.918], [6.803, 6.895, 14.396], [5.435, 3.38, 10.01], [4.819, 3.744, 14.081], [0.605, 5.978, 19.065], [9.814, 7.038, 15.76], [6.941, 3.509, 14.258], [0.002, 3.97, 15.266], [5.593, 10.156, 17.545], [6.993, 0.21, 14.564], [9.108, 4.987, 12.974], [8.338, 1.16, 10.912], [4.443, 5.033, 15.408], [2.884, 8.646, 14.975], [3.074, 10.404, 16.851]]}, "structure_after_r2SCAN": {"cell_angstrom": [10.5, 10.5, 28.0], "elements": "O O O O Si Si O Si Si Si Si O O Si O O O O Si O O O Si O O O Si Si O Si Si Si Si O O O O Si O O O Si O Si O O O O Si O O O O O O Si Si O Si O O O O O Si O O O O Si O O Hf O O O O O O O O O O O O O O Hf O Hf O Hf O O Hf O O O O O Hf Hf O Hf O O O O O Hf O Hf Hf Hf O Hf O Hf O Hf O O O O O O Hf Hf Hf O Hf O O O Hf Hf Hf O O O O Hf Hf O O O O O Ti Li O O Li Ti Li O Li Ti O Ti O O", "tags": "111001101011111101001001001001000101011101111011100000110100111010100101112111121122211222112212121121212222222112221212121211122212112121121112111111111111111111", "positions_angstrom": [[1.564, 3.402, 10.891], [8.781, 0.076, 17.117], [9.434, 3.308, 11.646], [1.158, 9.436, 7.169], [10.282, 9.322, 7.975], [8.025, 7.171, 11.484], [4.459, 1.069, 12.676], [3.871, 9.848, 6.483], [1.32, 3.063, 12.476], [7.702, 5.45, 6.435], [2.987, 0.818, 8.913], [4.454, 6.7, 10.832], [10.364, 4.171, 9.126], [10.706, 0.11, 13.263], [4.186, 8.981, 12.126], [0.555, 1.65, 12.865], [6.388, 6.367, 6.235], [0.87, 9.671, 12.111], [8.786, 3.986, 8.828], [4.925, 8.612, 6.313], [1.948, 2.169, 8.622], [4.45, 1.598, 8.805], [5.206, 7.167, 6.996], [0.703, -0.271, 14.759], [5.641, 7.363, 8.561], [8.546, 9.056, 5.395], [3.425, 7.66, 11.581], [4.771, 2.083, 7.291], [7.656, 3.997, 5.7], [1.426, 3.648, 9.299], [1.164, 9.407, 5.557], [3.706, 4.853, 7.891], [9.131, 0.048, 5.798], [4.991, 4.929, 8.986], [3.899, 6.18, 6.956], [7.709, 3.356, 9.932], [9.299, 10.493, 7.428], [8.145, 2.42, 11.236], [8.42, 8.675, 10.923], [7.396, 4.933, 13.211], [9.624, 7.906, 7.515], [1.402, 9.484, 10.609], [2.743, 6.749, 12.726], [8.145, 10.079, 11.706], [4.656, 3.369, 11.309], [0.422, 7.996, 5.149], [2.406, 0.239, 10.28], [7.013, 6.344, 10.487], [5.564, 6.302, 9.766], [3.931, 3.467, 7.06], [6.352, 2.299, 7.159], [4.395, 0.877, 6.248], [0.125, 0.099, 5.092], [2.744, 9.601, 5.298], [6.599, -0.37, 12.15], [4.279, 2.694, 12.649], [9.46, 7.758, 5.879], [2.264, 8.125, 10.545], [7.792, 2.586, 6.506], [8.871, 6.288, 5.659], [9.29, 6.208, 11.797], [9.066, -0.198, 13.079], [7.322, 7.569, 12.889], [8.246, 1.367, 5.516], [5.11, 10.12, 12.811], [8.867, 2.793, 7.717], [2.755, 2.915, 13.167], [2.251, 5.004, 8.59], [7.91, 5.144, 8.04], [2.376, 6.86, 14.282], [3.472, 9.816, 8.071], [0.191, 9.456, 9.528], [1.65, 8.976, 16.069], [1.494, 7.128, 17.168], [2.003, 8.742, 22.791], [8.494, 5.858, 15.35], [0.757, 9.285, 17.909], [8.694, 1.706, 19.152], [6.462, 4.397, 15.853], [7.246, 5.244, 22.793], [0.628, 4.31, 13.296], [9.006, 5.362, 19.045], [2.318, 6.992, 20.974], [10.061, 8.747, 22.741], [10.057, 5.251, 22.748], [8.966, 3.385, 14.34], [3.599, 1.715, 19.128], [6.098, -0.006, 22.362], [4.848, 3.501, 20.781], [8.69, 5.247, 21.271], [3.965, 8.638, 19.188], [5.004, 8.465, 15.81], [4.848, -0.006, 20.776], [7.573, 3.496, 20.978], [5.061, 6.729, 18.756], [7.572, -0.005, 20.977], [5.891, 1.759, 18.068], [4.804, 5.254, 22.739], [9.281, 7.17, 17.164], [2.831, 5.518, 15.114], [6.102, 3.496, 22.365], [4.437, -0.062, 18.441], [7.572, 6.996, 20.98], [4.765, 3.364, 18.619], [2.321, -0.006, 20.974], [10.1, -0.004, 20.787], [10.06, 1.745, 22.742], [7.247, 8.746, 22.793], [2.318, 3.498, 20.968], [3.436, 8.743, 21.257], [4.805, 8.747, 22.73], [10.163, 0.248, 18.726], [7.893, 8.71, 17.337], [0.855, -0.006, 22.368], [10.099, 3.498, 20.788], [6.097, 6.995, 22.366], [8.715, 3.508, 17.251], [0.856, 3.495, 22.369], [5.304, 6.474, 14.701], [0.853, 6.993, 22.372], [3.938, 3.927, 16.825], [2.002, 5.24, 22.792], [8.997, 8.78, 19.171], [2.002, 1.748, 22.785], [7.125, 8.213, 15.537], [6.177, 4.813, 18.498], [7.687, 1.785, 17.259], [3.438, 5.246, 21.26], [8.688, 8.746, 21.27], [4.805, 1.746, 22.73], [7.827, 5.394, 17.329], [7.246, 1.745, 22.789], [7.178, 1.633, 15.332], [5.359, 9.795, 14.367], [8.69, 1.745, 21.268], [10.531, 7.164, 18.683], [3.437, 1.747, 21.255], [6.875, 7.133, 18.081], [0.735, 1.846, 18.494], [10.1, 6.992, 20.787], [3.644, 5.197, 19.095], [2.368, 5.341, 17.296], [10.38, 3.655, 18.544], [4.847, 6.994, 20.778], [7.15, 2.344, 12.492], [4.226, 6.853, 17.022], [0.913, 7.415, 14.669], [0.859, 4.127, 16.783], [7.13, 6.458, 14.312], [5.611, 3.272, 9.882], [5.066, 3.404, 13.979], [1.042, 5.348, 18.947], [10.166, 6.541, 15.624], [7.203, 3.122, 14.207], [0.226, 3.506, 15.126], [5.999, 9.573, 17.457], [7.308, -0.22, 14.475], [9.314, 4.644, 12.857], [8.454, 0.888, 10.762], [4.729, 4.7, 15.268], [3.193, 8.167, 14.88], [3.444, 9.822, 16.773]]}, "run_times": ["melt and quench of 2 cells with the learned potential PET-MAD, 64 runs (162 atoms): 2,114 to 5,623 s each on 4 vCPUs (AMD EPYC, Intel Xeon).", "r²SCAN relaxation, 128 runs (162 atoms): 72 to 1,006 s each on 16 vCPUs (AMD EPYC, Intel Xeon).", "HSE06 single point, 4 runs (162 atoms): 407 to 1,090 s each on 16 vCPUs (AMD EPYC, Intel Xeon)."]}